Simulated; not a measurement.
{"formula": "Tm2Au2Sn", "space_group": "P4_2/mnm", "property": "phonon-limited electrical resistivity", "method": {"name": "Harmonic phonons and their coupling to the electrons by linear response in r²SCAN, without spin–orbit coupling, and then the Boltzmann equation, whose result our own script scales to the converged plasma energy", "program": "our DFT code", "known_error": "In our tests it gave 0.35 to 1.6 times the measured resistivities of 37 compounds, and typically 0.85 times, but no crystal in those tests has 4f moments."}, "notes": ["The mesh of phonons stands for a supercell 13 Å wide. The electrons' smearing of 0.4 eV, with which the phonons were calculated, can hide a weak charge-density wave. For the sums over the Fermi surface, the phonons and their coupling were interpolated onto a much denser mesh.", "The resistivity that is given without an axis is the inverse of the conductivity's mean over directions, the mean free path is a mean too, and the plasma energy a root mean square.", "The 4f moments of Tm, which would scatter the carriers too, are left out. Spin–orbit coupling is left out, which may matter with Au.", "In our tests on 20 superconductors, λ in r²SCAN was typically 1.5 times the value inferred from experiment.", "The remaining notes are on the crystal's structure and ground state.", "Tm is calculated as trivalent, with its 4f electrons held in the core, so their moment and levels are left out. Its PAW file is pslibrary's, regenerated with an added f projector that was set by agreement with VASP.", "The ground state's values with spin–orbit coupling are our DFT code's without it, plus the changes that VASP finds in r²SCAN, since our DFT code can't add it with our PAW files that hold 4f electrons in the core."], "caution": "Some of these results are doubtful; see the notes after them.", "structure": {"cell": {"a": 7.775, "c": 7.37}, "sites": [["Tm", "4f", 0.1567, 0.1567, 0], ["Tm", "4g", 0.3172, 0.6828, 0], ["Au", "8j", 0.3716, 0.3716, 0.2222], ["Sn", "4d", 0, 0.5, 0.25]], "relaxed_in": "r²SCAN", "starting_structure": "a calculated one from the Materials Project"}, "values": {"resistivity_300K_microohm_cm": 39, "resistivity_by_axis_300K_microohm_cm": {"a": 47, "c": 30}, "resistivity_rise_300K_percent_per_K": 0.34, "resistivity_77K_microohm_cm": 8.8, "resistivity_of_8nm_wire_along_best_of_three_axes_300K_microohm_cm": 42, "current_weighted_mean_free_path_300K_nm": 9.7, "drude_lifetime_300K_fs": 11, "electronic_thermal_conductivity_by_wiedemann_franz_300K_W_per_m_K": 19, "plasma_energy_eV": 3.3, "plasma_energy_by_axis_eV": {"a": 2.8, "c": 4.1}, "root_mean_square_fermi_speed_1e6_m_per_s": 0.57, "states_of_both_spins_at_fermi_level_per_eV_per_atom": 0.29, "electron_phonon_coupling_lambda": 0.41, "transport_electron_phonon_coupling": 0.41, "phonon_energy_below_which_half_of_the_transport_coupling_lies_meV": 7.8, "phonon_energy_below_which_half_of_the_resistivity_at_77K_lies_meV": 7.3}, "ground_state": {"method": "r²SCAN", "program": "our DFT code", "energy_above_hull_meV_per_atom": 36, "magnetic_order_without_4f_moments": "none"}, "notes_on_the_results": {"notes": ["In μΩ cm, the resistivity is 1207 times the transport coupling, λ_tr, over the square of the plasma energy in eV, times 0.99 for how fully 300 K excites the phonons, and times 0.88 for the rest: the current favours the states that scatter least, and the bands change within kT of the Fermi level. The rise with temperature and the value at 77 K are by Ziman's formula, which at 77 K lay 10 to 80% above the full Boltzmann equation in our tests.", "The wire is a square one along c, the best of three directions at right angles, whose walls scatter every electron diffusely. Wires in other directions may differ: in our two tests on cubic metals, they gave up to 7% more in NiAl, and about twice as much in ReO₃.", "The mean free path isn't scaled to the converged plasma energy, and its convergence with the mesh for the Fermi surface wasn't checked. With an eighth of the points on the mesh for the Fermi surface, the resistivity comes out within 1%, and the wire's differs by under 1%. The full mesh's density of states is within 3% of the converged one. The phonons' own mesh wasn't refined. At q = (0, 0, 0.5), q = (0.5, 0, 0) and q = (0.5, 0.5, 0.5) in the reciprocal axes of the cell that is given, where a distortion would double the primitive cell, the phonons are merely interpolated, so an instability there could be missed."]}, "run_times": {"this_property": ["Our DFT code, r²SCAN single point (20 atoms, 3×3×3 k-mesh): 17 s on 4 vCPUs (Intel Xeon).", "Our DFT code, r²SCAN single point (20 atoms, 200 k-points): 19 s on 16 vCPUs (Intel Xeon).", "Our DFT code, r²SCAN relaxation (20 atoms, 5×5×5 k-mesh, 2 steps): 19 s on 16 vCPUs (Intel Xeon).", "Our DFT code, r²SCAN DFPT electron–phonon coupling with its ground state, Boltzmann resistivity and Eliashberg equations (20 atoms, 108 k-points, 4-point q-mesh, 864-point fine k- and q-mesh): 2.9 h on 60 vCPUs (Intel Xeon).", "Together these used 176 vCPU-hours."]}}